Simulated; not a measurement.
{"formula": "AgNO2", "space_group": "C2", "property": "band gap", "method": {"name": "HSE06, without phonons or spin–orbit coupling, but for the values that name the coupling", "program": "dft", "known_error": "In our tests on 80 compounds of Cu or Ag, HSE06 missed the measured gap by 0.35 eV on average, and was usually too narrow."}, "notes": ["HSE06's band edges were sought on its k-mesh, at points where the ground state's bands lie at or near their edges, and where its own levels pointed to a narrower gap. So a place that symmetry doesn't fix is usually taken from those bands, and is only rough.", "Coordinates of k are in the reciprocal axes of the conventional cell."], "structure": {"cell": {"a": 6.805, "b": 5.087, "c": 3.124, "beta": 109.82}, "sites": [["Ag", "2a", 0, 0.0443, 0], ["N", "2a", 0, 0.6039, 0], ["O", "4c", 0.1583, 0.4714, 0.2092]], "relaxed_in": "r²SCAN+rVV10", "starting_structure": "a calculated one from the Materials Project"}, "values": {"band_gap_eV": 2.75, "gap_type": "indirect", "valence_top_at": "zone-boundary point k = (1, 0, −0.5)", "conduction_bottom_at": "zone-boundary point k = (0.5, 0.5, −0.5)", "least_direct_gap_eV": 3.32, "least_direct_gap_at": "near k = (0, 0.08, 0.5)", "band_gap_with_spin_orbit_eV": 2.73}, "ground_state": {"method": "r²SCAN+rVV10", "program": "dft", "energy_above_hull_meV_per_atom": 102, "band_gap_eV": 1.43, "magnetic_order": "none"}, "notes_on_the_results": {"notes": ["The gap with spin–orbit coupling is HSE06's, less the 0.02 eV that the coupling takes from the gap in r²SCAN on this structure.", "The remaining notes are on the crystal's structure and ground state.", "The crystal's relaxation began in space group C2 with 8 atoms in the primitive cell, and ended within 0.03 Å of a smaller cell in that group."]}, "run_times": {"this_property": ["HSE06 single point with band energies (4 atoms, 288 k-points, bands at 1 k-point): 11 s on 16 vCPUs (AMD EPYC).", "r²SCAN single point, 2 runs (4 atoms): 7 s (196 k-points) and 12 s (768 k-points) on 4 vCPUs (AMD EPYC).", "r²SCAN single point with band energies, 2 runs (4 atoms, 196 k-points): 8 s (bands at 41 k-points) and 9 s (bands at 303 k-points) on 4 vCPUs (AMD EPYC).", "r²SCAN+SOC single point with band energies (4 atoms, 196 k-points, with a search for the band edges over many further k-points): 25 s on 4 vCPUs (AMD EPYC).", "Together these used 7.0 vCPU-minutes.", "Of these, the runs added for a study of the band edges with spin–orbit coupling (methods run: r²SCAN, r²SCAN+SOC) used 4.1 vCPU-minutes.", "A calculation may also rest on runs that weren't added for it."]}}